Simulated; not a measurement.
{"formula": "BaPdPt2Si2", "space_group": "P-3m1", "property": "electric field gradients and quadrupole couplings", "method": {"name": "r²SCAN", "program": "our DFT code", "known_error": "These runs use's own PAW data, which differ from the ground state's."}, "notes": ["The gradients are for atoms at rest. Vzz is the tensor's principal value of largest size. A coupling is the size of eQVzz/h, for the isotope's tabulated quadrupole moment Q (Stone, IAEA, INDC(NDS)-0833, 2021).", "Spin–orbit coupling is left out, which can move the gradients at and beside Pt. In our tests it moved some heavy elements' by next to nothing, and Bi's in Bi₂Se₃ by over half.", "We haven't compared a gradient at Pt with measurement, so the known error doesn't cover it."], "caution": "Some of these results are doubtful; see the notes after them.", "values": {"sites": {"Ba": {"Vzz_1e21_V_per_m2": -13.8, "asymmetry": 0.0, "isotope": "137Ba", "quadrupole_coupling_size_MHz": 78.9, "highest_NQR_line_MHz": 39.4}, "Pd": {"Vzz_1e21_V_per_m2": 1.63, "asymmetry": 0.0, "isotope": "105Pd", "quadrupole_coupling_size_MHz": 26.0, "highest_NQR_line_MHz": 7.79}, "Pt": {"Vzz_1e21_V_per_m2": 6.28, "asymmetry": 0.0, "Vzz_axis": "along c (towards a neighbouring Si)"}, "Si": {"Vzz_1e21_V_per_m2": 3.24, "asymmetry": 0.0}}}, "structure": {"cell": {"a": 4.211, "c": 7.69}, "sites": [["Ba", "1a", 0, 0, 0], ["Pd", "1b", 0, 0, 0.5], ["Pt", "2d", "1/3", "2/3", 0.3244], ["Si", "2d", "1/3", "2/3", 0.6606]], "relaxed_in": "r²SCAN", "starting_structure": "a calculated one from the Alexandria database"}, "ground_state": {"method": "r²SCAN", "program": "our DFT code", "energy_above_hull_meV_per_atom": 71, "magnetic_order": "none"}, "notes_on_the_results": {"notes": ["At Pt, a coarser mesh of k-points changes the gradient by 11%.", "By Löwdin's projections in our DFT code, Pt's d orbitals hold 8.97 electrons, and dxy + dx²−y² − (dxz + dyz)/2 − dz² is −0.10, with z along the axis of Vzz. These counts move charge from anions to cations, so they compare only between sites with like neighbours, and to about 0.03 electron. A positive imbalance makes Vzz more positive, but uneven p orbitals, which aren't counted, often outweigh it.", "The gradient at Pd and Pt is what is left of large parts that cancel. In our repeats of gradients over 0.3 × 10²¹ V/m² that passed our other checks, our DFT code's and VASP's sizes differed by over a quarter at 3 of 36 sites of Pd.", "At Ba, Pd and Si, a coarser mesh of k-points may change the gradient by up to a quarter, or by 0.04 × 10²¹ V/m² where it is small."]}, "run_times": {"this_property": ["Our DFT code, r²SCAN single point with electric field gradients (6 atoms, 3,993 k-points): 2.2 min on 4 vCPUs (Intel Xeon).", "Our DFT code, r²SCAN single point with electric field gradients on a coarser k-mesh as a check (6 atoms, 1,944 k-points): 40 s on 4 vCPUs (Intel Xeon).", "Our DFT code, r²SCAN single point (6 atoms, 972 k-points): 11 s on 4 vCPUs (AMD EPYC).", "Together these used 12 vCPU-minutes."]}}